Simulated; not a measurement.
{"formula": "Sr2InSbS5", "space_group": "Cmc2_1", "property": "second-order optical susceptibility", "method": {"name": "r²SCAN perturbation theory to third order, for the electrons at low frequency with the ions held, on the structure from r²SCAN+rVV10", "program": "The DFT code, with our own scripts for the figures over directions", "known_error": "In our tests on 17 crystals with gaps over 1.5 eV in r²SCAN, a main entry was typically 15% from the one measured with infrared light and at worst 3 times it, in NaNO₂, and small entries were far rougher."}, "notes": ["The response has local fields but no excitons, and keeps r²SCAN's own gap, which is about 1.7 eV on its k-mesh, though a mesh can miss the band edges.", "d is half of χ⁽²⁾, in Voigt's notation with x, y and z along a, b and c. Symmetry, and Kleinman's at low frequency, gives the entries that aren't listed, and all change sign in the inverted crystal.", "A powder's d is Kurtz and Perry's root mean square over orientations, which ignores phase matching. The largest d is a size, without its sign.", "The values leave out spin–orbit coupling.", "The remaining notes are on the crystal's structure and ground state.", "The gap in r²SCAN+rVV10 is typically 20 to 30% too narrow, by our tests."], "caution": "Some of these results are doubtful; see the notes after them.", "structure": {"cell": {"a": 4.04, "b": 17.689, "c": 12.366}, "sites": [["Sr", "4a", 0, 0.1104, 0], ["Sr", "4a", 0, 0.1297, 0.377], ["In", "4a", 0, 0.4433, 0.2373], ["Sb", "4a", 0, 0.2195, 0.6628], ["S", "4a", 0, 0.0429, 0.624], ["S", "4a", 0, 0.2806, 0.0179], ["S", "4a", 0, 0.3125, 0.323], ["S", "4a", 0, 0.3585, 0.6849], ["S", "4a", 0, 0.4942, 0.9111]], "relaxed_in": "r²SCAN+rVV10", "starting_structure": "a calculated one from the Alexandria database"}, "values": {"powder_d_pm_per_V": 4.83, "largest_d_with_pump_and_harmonic_polarised_alike_pm_per_V": 6.26, "light_polarised_for_that_d": "at θ = 48° from z and φ = 90° from x", "d_pm_per_V": {"d32": 4.66, "d31": 3.74, "d33": 3.65}, "refractive_indices_for_light_polarised": {"along a": 2.775, "along b": 2.484, "along c": 2.515}, "miller_ratio_pm_per_V": 0.026}, "ground_state": {"method": "r²SCAN+rVV10", "program": "dft", "energy_above_hull_meV_per_atom": 14, "magnetic_order": "none"}, "notes_on_the_results": {"notes": ["Miller's ratio is the powder's d over the cube of the mean linear susceptibility. The run bounds its own numerical error at 0.01 pm/V in an entry of d.", "A vibration at Γ is imaginary, at 64i cm⁻¹, so in r²SCAN+rVV10 the crystal would distort, unless zero-point motion or heat holds it. The values are for the structure as it stands."]}, "run_times": {"this_property": ["r²SCAN DFPT Raman tensors and χ⁽²⁾ with their ground state (18 atoms, 24 k-points, 384-point k-mesh for the density and further k-points of its own for the field's response): 13 min on 16 vCPUs (Intel Xeon)."]}}